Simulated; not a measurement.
{"formula": "Cs3Hg2Cl7", "space_group": "I4/mmm", "property": "relaxed structure and formation energy", "method": {"name": "r²SCAN+rVV10", "program": "dft"}, "notes": ["A learned potential took the relaxation's first steps, and DFT finished it. No distortion of lower symmetry was looked for, except any that an order of spins or orbitals brings, so the crystal may be unstable against one.", "The values with spin–orbit coupling rest on a further run, with no atom moved. All the others leave it out.", "The hull is built from a list of measured and predicted phases of these elements, in the same method. Most of those were relaxed by a learned potential and then loosely by DFT, which in a few left the potential's cell as it was.", "A label such as Cs1 counts that element's sites, in the structure's order.", "The formation energy is relative to bcc Cs, solid Hg and Cl₂ molecules.", "Our list of phases has no other structure of this formula, so none was compared."], "caution": "Some of these results are doubtful; see the notes after them.", "values": {"formation_energy_eV_per_atom": -1.645, "energy_above_hull_meV_per_atom": 0, "cohesive_energy_eV_per_atom": 2.73, "band_gap_eV": 0.88, "gap_is_direct": false, "least_direct_gap_eV": 2.1, "density_g_per_cm3": 4.55, "volume_Å3_per_atom": 31.89, "magnetic_order": "none", "formation_energy_with_spin_orbit_eV_per_atom": -1.64, "band_gap_with_spin_orbit_eV": 0.82, "least_direct_gap_with_spin_orbit_eV": 2.04, "dimensions_of_bonding": 3, "is_polar": false, "nearest_neighbours_Å": {"Hg–Cl": 2.6, "Cs–Cl": 3.43}, "neighbours": {"Cs1": "12 Cl (8 at 3.67 and 4 at 3.76 Å) [CsCl₁₂ cuboctahedron]", "Cs2": "9 Cl (1 at 3.43, 4 at 3.54 and 4 at 3.78 Å)", "Hg": "6 Cl (1 at 2.60, 4 at 2.66 and 1 at 2.67 Å) [HgCl₆ octahedron]", "Cl1": "2 Hg at 2.67 Å (180° apart) and 4 Cs at 3.76 Å", "Cl2": "1 Hg at 2.60 Å and 5 Cs (1 at 3.43 and 4 at 3.78 Å)", "Cl3": "2 Hg at 2.66 Å (174° apart) and 4 Cs (2 at 3.54 and 2 at 3.67 Å)"}, "lowest_mixture_of_other_formulas": [{"formula": "Cs2HgCl4", "space_group": "I4/mmm", "share_of_atoms": 0.583, "formation_energy_eV_per_atom": -1.745, "structure_is_by_analogy": true}, {"formula": "CsHgCl3", "space_group": "P3_2", "share_of_atoms": 0.417, "formation_energy_eV_per_atom": -1.502, "structure_is_from": "the Materials Project"}], "energy_above_that_mixture_meV_per_atom": -1}, "structure": {"cell": {"a": 5.31, "c": 27.14}, "sites": [["Cs", "2a", 0, 0, 0], ["Cs", "4e", 0, 0, 0.1795], ["Hg", "4e", 0, 0, 0.4016], ["Cl", "2b", 0, 0, 0.5], ["Cl", "4e", 0, 0, 0.3059], ["Cl", "8g", 0, 0.5, 0.0935]], "relaxed_in": "r²SCAN+rVV10", "before_relaxation": {"source": "a calculated one, made by putting other elements into a structure from the Materials Project or the Crystallography Open Database and relaxing it with the learned potential PET-OMat", "space_group": "I4/mmm", "cell": {"a": 5.457, "c": 27.53}, "sites": [["Cs", "2a", 0, 0, 0], ["Cs", "4e", 0, 0, 0.179], ["Hg", "4e", 0, 0, 0.4018], ["Cl", "2b", 0, 0, 0.5], ["Cl", "4e", 0, 0, 0.3068], ["Cl", "8g", 0, 0.5, 0.0936]]}}, "notes_on_the_results": {"notes": ["Through its 6 Cl, Hg shares corners with 5 Hg (Hg–Cl–Hg 174 to 180°). That count leaves out Cs.", "The relaxed crystal is itself among the listed phases, one from Alexandria.", "No moments survive from a start with parallel spins.", "The band gap is indirect, from the zone-boundary point k = (0.5, 0.5, 0) to Γ. The least direct gap lies at Γ. Here k is in the reciprocal axes of the conventional cell.", "At its size, the gap in r²SCAN+rVV10 is typically 20 to 40% too narrow, by our tests, and can be under half the real one."], "on_the_method": {"known_error": "On compounds with a large volume per atom in our tests, it missed measured formation enthalpies by 0.06 eV per atom and volumes by 1.7% on average. Its competing phases and elements may have used any of our builds. Put on one zero, their energies agreed within 0.13 meV per atom in nine of ten, but about one magnetic run in fifty ended in another state."}}, "run_times": {"relaxation_and_ground_state": ["r²SCAN+rVV10 single point, 3 runs (12 atoms): from 16 s (49 k-points) to 24 s (25 k-points, spin-polarised) on 4 vCPUs (Intel Xeon), summing to 62 s.", "r²SCAN+rVV10 relaxation (12 atoms, 25 k-points, 7 steps): 28 s on 4 vCPUs (Intel Xeon).", "r²SCAN+rVV10 single point with band energies (12 atoms, 64 k-points, bands at 51 k-points): 13 s on 16 vCPUs (Intel Xeon).", "r²SCAN+rVV10 single point with band energies (12 atoms, 64 k-points, bands at 14 k-points): 23 s on 4 vCPUs (Intel Xeon).", "r²SCAN+rVV10+SOC single point with band energies (12 atoms, 49 k-points, bands at 7 k-points): 16 s on 16 vCPUs (Intel Xeon).", "Together these used 15 vCPU-minutes."]}}